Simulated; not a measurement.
{"formula": "Ti3Mn2Cu", "space_group": "P4/mmm", "property": "Bader charges", "method": {"name": "r²SCAN, with Bader's analysis of the density", "program": "our DFT code", "known_error": "In our tests on over 100 crystals, our DFT code's and VASP's mean charges of an element differed by 0.01 e in the median, and by about 0.3 e at most, in perchlorates, where our DFT code's match a calculation with all the electrons."}, "notes": ["Sites are numbered by element in the order of the structure's list, and are given only where an element's atoms differ by 0.05 e or more.", "A Bader charge is not an oxidation state: in a salt it's usually smaller, and in an alloy it also counts how the atoms share the space.", "Our own script averages the atoms' charges, and gives any maximum of the density on a bond between two like atoms of a non-metal or metalloid to those atoms.", "Electrons between the atoms, as in an electride, count as an atom's unless the density has a maximum there.", "The remaining notes are on the crystal's structure and ground state.", "r²SCAN can give a metal moments that are too large, or that the real one lacks, and can choose the wrong order."], "structure": {"cell": {"a": 3.037, "c": 9.39}, "sites": [["Ti", "1a", 0, 0, 0], ["Ti", "2g", 0, 0, 0.3312], ["Mn", "2h", 0.5, 0.5, 0.1648], ["Cu", "1d", 0.5, 0.5, 0.5]], "relaxed_in": "r²SCAN", "starting_structure": "a calculated one from the Open Quantum Materials Database"}, "values": {"mean_charges_e": {"Ti": 1.1, "Mn": -1.05, "Cu": -1.21}, "charges_of_unlike_sites_e": {"Ti1": 1.04, "Ti2": 1.13}, "mean_basin_volumes_Å3": {"Ti": 11.2, "Mn": 17.7, "Cu": 17.8}}, "ground_state": {"method": "r²SCAN", "program": "our DFT code", "energy_above_hull_meV_per_atom": 21, "magnetic_order": "ferrimagnetic"}, "run_times": {"this_property": ["Our DFT code, r²SCAN single point with Bader charges (6 atoms, 1,014 k-points, spin-polarised): 63 s on 4 vCPUs (AMD EPYC)."]}}